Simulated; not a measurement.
{"formula": "Ag2TiF6", "space_group": "P4_2/mnm", "property": "point defect", "of": {"defect": "F vacancy", "site": ["F", "4f", 0.2548, 0.2548, 0]}, "method": {"name": "HSE06 supercell at one k-point, with the atoms held where r²SCAN left them after a search in PBEsol, and corrected for its size", "program": "VASP 6.6.1, with our DFT code for the band gap and the permittivities, and pydefect 0.10.1 for the correction", "known_error": "Seven anion vacancies' levels were 0.5 eV from measured ones on average."}, "notes": ["Only the nearest neighbours are listed, so longer bonds may be left out.", "The remaining notes are on the crystal's structure and ground state.", "r²SCAN puts Cu's and Ag's filled d levels too high, so such a compound's gap is typically 1 to 2 eV too narrow, and can close."], "caution": "Some of these results are doubtful; see the notes after them.", "values": {"host_band_gap_eV": 4.22, "stable_charges": [1, 0, -1], "transition_levels": [{"charges": "+1/0", "above_valence_band_eV": 3.17, "below_conduction_band_eV": 1.05}, {"charges": "0/-1", "above_valence_band_eV": 3.29, "below_conduction_band_eV": 0.93}]}, "structure": {"cell": {"a": 5.188, "c": 10.321}, "sites": [["Ag", "4e", 0, 0, 0.3406], ["Ti", "2a", 0, 0, 0], ["F", "4f", 0.2548, 0.2548, 0], ["F", "8j", 0.3226, 0.3226, 0.3683]], "relaxed_in": "r²SCAN", "starting_structure": "a calculated one from the Alexandria database"}, "ground_state": {"method": "r²SCAN", "program": "our DFT code", "energy_above_hull_meV_per_atom": 11, "magnetic_order": "none"}, "notes_on_the_results": {"notes": ["Charges from +1 to −1 were calculated, in a supercell of 72 atoms whose images lie 10.4 Å apart. There, at one mean-value k-point, away from Γ, VASP relaxed seven defect structures with PBEsol, and then, with r²SCAN, the best at each charge that the defect held. A relaxation stops, often at its first step in the second functional, once it is predicted to gain under 4 meV more in the first or 8 meV in the second, and that gain is counted. One that runs out of steps may have up to 50 meV left. The size correction (after Kumagai and Oba) uses a static permittivity of 7.8 to 8.9 by axis. Of two sites it is on the one that is lowest at a charge of +1, by 0.08 eV in PBEsol. Its other charges were started only there, and on another site its levels may differ.", "VASP then ran HSE06 on three of the defect's structures and on the perfect cell, with the atoms held. Those are the states that were stable in r²SCAN or might become so, and the hybrid hasn't tested any other charge. The valence-band top is the perfect cell's highest level, moved by r²SCAN's step from its k-point to the true top, and the gap of 4.2 eV is HSE06's by our DFT code.", "As the Fermi level rises through the gap, the defect's charge goes from +1 to 0, then −1. (+1/0) lies 3.17 eV above the valence-band top and 1.05 eV below the conduction-band bottom. (0/−1) lies 3.29 eV above the valence-band top and 0.93 eV below the conduction-band bottom.", "Counting from the valence-band top, the study from r²SCAN's energies, in the same gap, has (+1/0) at 3.02 eV; (0/−1) at 3.09 eV.", "At a charge of +1, its nearest Ti (at first 1.87 Å away) moves about 0.4 Å outwards. At a charge of 0, with one unpaired electron and 80% of the atoms' spin on one Ti and two Ag, its nearest Ti (at first 1.87 Å away) moves about 0.05 Å inwards. At a charge of −1, one Ag atom nearby moves 1.2 Å towards the site, and then has 3 F at 2.43 to 2.65 Å, 1 Ag at 2.62 Å and 1 Ti at 2.94 Å, while one other Ag atom moves 1.2 Å towards the site.", "The charge 0 is stable by only 0.06 eV, which is within this method's error, so it may not be stable at all. HSE06 often makes so wide a gap too narrow, by a few tenths of an eV or, in the widest, by over 2 eV, so levels may lie further from one edge or both than is given, and one just inside the true gap may be missed.", "The remaining notes are on the crystal's structure and ground state.", "The crystal lies 11 meV per atom above another structure of this formula, one built by analogy with a form of Li₂HfF₆, in space group P-31m."]}, "run_times": {"this_property": ["Our DFT code, r²SCAN single point, 2 runs (18 atoms): 8 s (36 k-points) and 12 s (150 k-points) on 4 vCPUs (Intel Xeon).", "Our DFT code, HSE06 single point with band energies (18 atoms, 75 k-points, bands at 1 k-point): 80 s on 16 vCPUs (Intel Xeon).", "Our DFT code, r²SCAN single point with band energies (18 atoms, 64 k-points, bands at 4 k-points): 11 s on 4 vCPUs (Intel Xeon).", "Our DFT code, r²SCAN DFPT Γ-point phonons, permittivity and Born charges with their ground state (18 atoms, 64 k-points, further k-points of its own for the field's response): 52 s on 16 vCPUs (AMD EPYC).", "pydefect, finite-size charge corrections, 8 runs: 2 to 4 s each on 4 vCPUs, summing to 22 s.", "Its runs, timed or not, include those on the perfect crystal, and the semilocal search for the defect's structures."]}}